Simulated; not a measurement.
{"material": "amorphous Hf₇₇Nb₂₃ oxide", "family": "optical oxide films and glasses", "design": {"base": "Hf", "second": "Nb", "second_percent": 23, "third": null, "third_percent": 0, "fourth": null, "fourth_percent": 0}, "nominal_atomic_percent": {"Hf": 24.72, "Nb": 7.38, "O": 67.9}, "method": "One cell of this glass, which learned potentials quenched from the melt and DFT then relaxed. One cell's values scatter about the glass's. Springs kept the hot anions from pairing. So fast a quench leaves more disorder than a real glass has, and the composition may really crystallise or unmix. VASP then calculated the cells in r²SCAN+rVV10 at one k-point, without spin. A cell counts as relaxed if no force is over 0.15 eV/Å. A learned potential proposes how the ions follow a strain or a field, and directions in which it slides are pinned. That can leave one cell's modulus a fifth too high. The moduli are Voigt's averages, an upper bound. Neighbours are counted within 1.32 times the cation's usual distance to its three nearest anions, and their means are over the cations. The mean bond length averages each kind of bond's median. The formation energy is from the elements' crystals and molecules, whose runs had their own cutoff and k-meshes, with no correction. The electrons' responses are plain r²SCAN's. The spectrum is of independent electrons on a finer mesh, with the empty bands raised by HSE06's shift. Tauc's line is fitted where α is 30,000 to 200,000 per cm, and no gap is given where it ends well below the cells' lowest transitions. The index is at 633 nm, from ε∞ in a finite field, with that spectrum's dispersion.", "check_against_measurements": {"summary": "Against measurements on dense films and bulk glasses of oxides and oxynitrides, this method's mean error, and its root-mean-square error in a change, were: density 1% low and 5% (45 cases); Young's modulus 18% low and 21% (29 cases); index 1% high and 3% (34 cases); dielectric constant κ 3% low and 37% (76 cases); Tauc gap 13% low and 23% (31 cases, and 1 with no value). Over amorphous materials of all sorts, they were 1% high and 2% for 50 bond lengths, and 1% high and 13% for 53 coordination numbers. No formation energy or thermal conductivity was compared.", "properties": {"density": {"bar": "met", "least_change_taken_as_resolved": "12%"}, "Young's modulus": {"bar": "missed, with an error in a change of 21% (23% among films), against a bar of 11% and 64% for predicting no change", "least_change_taken_as_resolved": "26%"}, "refractive index": {"bar": "missed, with an error in a change of 4.1% among films, against a bar of 3.5% and 19% for predicting no change", "least_change_taken_as_resolved": "7%"}, "dielectric constant κ": {"bar": "missed, with an error in a change of 37% (45% among films), against a bar of 15% and 90% for predicting no change", "least_change_taken_as_resolved": "57%"}, "Tauc gap": {"bar": "missed, with an error in a change of 23%, against a bar of 9% and 39% for predicting no change", "least_change_taken_as_resolved": "26%"}, "mean bond length": {"bar": "missed, with an error in a change of 2.7% among films, against a bar of 2% and 22% for predicting no change", "least_change_taken_as_resolved": "4%"}, "mean coordination number": {"bar": "missed, with an error in a change of 13% (15% among films), against a bar of 10% and 69% for predicting no change", "least_change_taken_as_resolved": "17%"}}}, "atoms_in_the_cell": {"Hf": 25, "Nb": 8, "O": 70}, "density_g_per_cm3": 7.831, "youngs_modulus_gpa": 126.588, "mean_coordination": 6.242, "mean_bond_length_angstrom": 2.078, "formation_energy_ev_per_atom": -3.483, "static_dielectric_constant": 18.53, "refractive_index": 2.097, "tauc_gap_ev": 4.681, "bulk_modulus_gpa": 121.371, "shear_modulus_gpa": 47.727, "electronic_dielectric_constant": 4.242, "hse06_gap_between_levels_at_gamma_ev": 4.522, "failures": [], "structure_from_the_learned_potential": {"cubic_cell_side_angstrom": 11.047, "positions_angstrom": {"Hf": [[5.981, 5.115, 0.083], [1.057, 6.745, 2.797], [5.063, 7.051, 8.268], [5.006, 9.475, 5.947], [8.762, 6.201, 2.485], [4.973, 0.014, 8.887], [0.238, 4.336, 0.181], [3.033, 6.284, 5.86], [2.691, 2.191, 10.599], [1.489, 4.179, 8.115], [6.36, 6.606, 5.204], [6.183, 10.262, 2.969], [0.942, 10.34, 1.904], [5.0, 3.766, 8.241], [8.565, 3.352, 4.653], [4.906, 7.205, 2.486], [3.493, 4.283, 2.124], [9.538, 5.758, 6.41], [8.655, 6.861, 10.007], [1.773, 10.179, 8.019], [10.941, 8.474, 5.417], [6.132, 8.82, 10.911], [10.624, 1.061, 10.455], [8.441, 2.3, 1.538], [9.493, 0.054, 4.296]], "Nb": [[5.611, 1.645, 0.398], [4.972, 2.107, 4.825], [1.116, 3.349, 4.902], [2.102, 0.289, 4.774], [8.623, 3.83, 8.662], [10.417, 1.093, 7.119], [9.163, 9.527, 0.715], [1.104, 7.179, 8.77]], "O": [[2.064, 8.634, 9.38], [6.327, 7.954, 6.671], [10.205, 2.716, 0.72], [6.94, 3.167, 0.517], [7.411, 9.549, 1.519], [0.816, 2.779, 9.703], [1.3, 8.443, 1.892], [1.824, 4.396, 3.526], [3.0, 0.394, 9.015], [6.059, 10.927, 10.602], [0.255, 5.73, 7.372], [5.351, 7.065, 0.515], [0.037, 0.008, 8.71], [9.631, 4.701, 10.019], [4.917, 8.996, 9.237], [8.586, 5.855, 8.166], [9.419, 2.002, 8.731], [2.754, 6.126, 7.916], [4.298, 2.937, 3.307], [9.169, 1.608, 5.782], [5.401, 8.605, 4.173], [5.051, 0.218, 4.497], [6.702, 7.08, 9.511], [7.763, 10.246, 4.17], [7.858, 5.837, 0.571], [7.995, 5.427, 5.009], [4.528, 6.151, 4.461], [3.865, 7.946, 6.7], [5.339, 1.965, 9.408], [0.524, 1.632, 4.286], [2.0, 3.61, 0.888], [8.152, 8.944, 10.197], [6.966, 6.915, 3.151], [9.352, 7.659, 6.159], [10.883, 5.576, 1.674], [1.576, 7.18, 4.802], [4.981, 9.152, 1.696], [8.585, 4.171, 2.704], [2.306, 4.353, 6.155], [10.869, 10.071, 0.054], [6.872, 3.981, 9.15], [5.359, 5.486, 6.892], [6.671, 2.788, 4.622], [4.421, 3.41, 0.336], [5.307, 5.153, 1.985], [8.946, 1.769, 3.363], [3.918, 1.005, 0.688], [3.06, 10.251, 6.106], [10.495, 4.298, 4.953], [9.417, 7.704, 1.069], [9.969, 10.355, 6.177], [3.142, 3.287, 8.818], [4.752, 5.404, 9.492], [10.254, 7.185, 3.706], [0.503, 10.056, 4.214], [10.496, 7.513, 9.466], [2.541, 10.99, 3.015], [1.304, 0.912, 0.505], [8.658, 3.79, 6.808], [6.531, 1.067, 1.998], [3.019, 6.328, 2.215], [0.931, 8.445, 7.144], [5.761, 10.826, 7.158], [1.232, 5.465, 9.819], [4.891, 2.653, 6.603], [8.83, 0.65, 0.29], [2.824, 1.99, 5.117], [9.98, 10.398, 2.382], [1.095, 0.43, 6.569], [0.393, 2.795, 6.95]]}}, "structure_relaxed_by_dft": {"cubic_cell_side_angstrom": 11.028, "positions_angstrom": {"Hf": [[5.97, 5.123, 0.064], [1.056, 6.693, 2.806], [5.038, 7.054, 8.252], [5.026, 9.468, 5.925], [8.749, 6.187, 2.484], [4.978, 0.021, 8.864], [0.24, 4.315, 0.186], [3.05, 6.265, 5.853], [2.692, 2.169, 10.567], [1.465, 4.159, 8.109], [6.355, 6.601, 5.179], [6.157, 10.247, 2.943], [0.946, 10.309, 1.904], [4.977, 3.779, 8.223], [8.551, 3.342, 4.647], [4.887, 7.195, 2.475], [3.491, 4.283, 2.111], [9.523, 5.744, 6.404], [8.642, 6.84, 9.985], [1.786, 10.164, 7.997], [10.937, 8.441, 5.399], [6.119, 8.811, 10.896], [10.603, 1.057, 10.44], [8.428, 2.308, 1.55], [9.461, 0.043, 4.293]], "Nb": [[5.609, 1.665, 0.391], [4.961, 2.102, 4.818], [1.121, 3.345, 4.902], [2.103, 0.278, 4.767], [8.593, 3.802, 8.653], [10.392, 1.068, 7.108], [9.143, 9.516, 0.712], [1.116, 7.167, 8.761]], "O": [[2.067, 8.634, 9.368], [6.322, 7.95, 6.651], [10.193, 2.697, 0.723], [6.938, 3.17, 0.512], [7.389, 9.505, 1.522], [0.806, 2.767, 9.684], [1.286, 8.412, 1.918], [1.813, 4.414, 3.516], [3.003, 0.398, 9.014], [6.053, 10.915, 10.582], [0.265, 5.726, 7.356], [5.336, 7.061, 0.508], [0.06, 0.006, 8.702], [9.61, 4.678, 9.999], [4.914, 8.984, 9.206], [8.574, 5.83, 8.157], [9.39, 1.981, 8.72], [2.753, 6.135, 7.91], [4.29, 2.945, 3.307], [9.158, 1.607, 5.77], [5.38, 8.585, 4.146], [5.032, 0.211, 4.487], [6.686, 7.038, 9.497], [7.732, 10.214, 4.169], [7.853, 5.832, 0.578], [7.988, 5.421, 4.989], [4.519, 6.141, 4.433], [3.865, 7.938, 6.668], [5.318, 1.969, 9.386], [0.531, 1.632, 4.267], [2.003, 3.598, 0.876], [8.138, 8.918, 10.175], [6.95, 6.901, 3.137], [9.345, 7.647, 6.159], [10.845, 5.553, 1.672], [1.582, 7.157, 4.796], [4.951, 9.152, 1.672], [8.573, 4.154, 2.697], [2.306, 4.344, 6.159], [10.858, 10.045, 0.062], [6.839, 3.984, 9.144], [5.313, 5.488, 6.864], [6.662, 2.774, 4.611], [4.431, 3.427, 0.32], [5.303, 5.153, 1.976], [8.932, 1.754, 3.365], [3.917, 1.04, 0.736], [3.068, 10.235, 6.116], [10.479, 4.295, 4.951], [9.408, 7.702, 1.096], [9.954, 10.333, 6.177], [3.128, 3.287, 8.801], [4.72, 5.411, 9.466], [10.237, 7.164, 3.713], [0.509, 10.038, 4.208], [10.485, 7.497, 9.461], [2.556, 10.962, 3.012], [1.307, 0.909, 0.504], [8.625, 3.782, 6.795], [6.521, 1.07, 2.0], [3.008, 6.321, 2.19], [0.938, 8.436, 7.134], [5.774, 10.829, 7.136], [1.224, 5.444, 9.8], [4.876, 2.661, 6.587], [8.804, 0.639, 0.292], [2.813, 1.994, 5.103], [9.965, 10.382, 2.387], [1.095, 0.442, 6.553], [0.377, 2.794, 6.933]]}}, "run_times": ["melt and quench on the learned potential PET-MAD-S 1.6 (with VASP's single points, to correct its pressure), 6 runs (96 to 103 atoms): 5,069 to 9,821 s each on 4 vCPUs (AMD EPYC).", "r²SCAN+rVV10 relaxation in VASP, 6 runs (96 to 103 atoms): 296 to 638 s each on 16 vCPUs (AMD EPYC, Intel Xeon).", "r²SCAN response to a field in VASP, 4 runs (96 to 103 atoms): 1,097 to 3,653 s each on 16 vCPUs (AMD EPYC, Intel Xeon).", "r²SCAN+rVV10 force constants in VASP, 4 runs (96 to 103 atoms): 542 to 704 s each on 16 vCPUs (AMD EPYC, Intel Xeon).", "r²SCAN+rVV10 elastic constants in VASP, 6 runs (96 to 103 atoms): 696 to 3,029 s each on 16 vCPUs (AMD EPYC, Intel Xeon).", "HSE06 levels in VASP, 4 runs (96 to 103 atoms): 191 to 381 s each on 16 vCPUs (AMD EPYC, Intel Xeon).", "r²SCAN optical spectrum in VASP, 4 runs (96 to 103 atoms): 609 to 1,246 s each on 16 vCPUs (AMD EPYC, Intel Xeon)."]}